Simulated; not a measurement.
{"formula": "YFe2Ge2", "space_group": "I4/mmm", "property": "phonon-limited electrical resistivity", "method": {"name": "An attempt at harmonic phonons and their coupling to each spin's electrons by linear response in PBEsol, without spin–orbit coupling, and then at the Boltzmann equation with the spins held as they came out, whose result our own script scales to the converged plasma energies", "program": "dft"}, "notes": ["Magnons and disorder of the spins are left out. They add to the resistivity and mix the two spins' currents, the more so the nearer the ordering temperature is, which isn't calculated here.", "These numbers are for spins that are held in order, which can itself make directions differ. If the real crystal orders only below 300 K, or not at all, then at 300 K its current isn't polarised, and any disordered moments may scatter more than the phonons do.", "It's in PBEsol since the DFT code's linear response in r²SCAN doesn't take magnets.", "The remaining notes are on the crystal's structure and ground state.", "r²SCAN can give a metal moments that are too large, or that the real one lacks, and can choose the wrong order."], "caution": "Some of these results are doubtful; see the notes after them.", "structure": {"cell": {"a": 3.919, "c": 10.878}, "sites": [["Y", "2a", 0, 0, 0], ["Fe", "4d", 0, 0.5, 0.25], ["Ge", "4e", 0, 0, 0.3857]], "relaxed_in": "r²SCAN", "starting_structure": "a calculated one from the Materials Project"}, "values": {"resistivity_300K_microohm_cm": null}, "measured": ["The measured resistivity is about 200 μΩ cm, in the basal plane, at room temperature, from the resistance and sample dimensions, on a single crystal (Avila et al., arXiv:cond-mat/0305173, 2003).", "A measured resistivity includes scattering by defects, and in a magnet by spins."], "ground_state": {"method": "r²SCAN", "program": "dft", "energy_above_hull_meV_per_atom": 0, "magnetic_order": "ferromagnetic"}, "notes_on_the_results": {"notes": ["No value is given. PBEsol loses or turns 76% of its moments, so the response would be of another state than the ground state's. Either state may be the real one.", "The run's numbers follow all the same. They may be far off.", "The DFT code relaxed the crystal again in PBEsol, starting from the ground state's magnetic order, where its volume is 7.4% smaller, its cell's proportions change by 9% and its atoms move by up to 0.15 Å. The moments within its atoms' spheres are 75% below the ground state's, and its net moment is 1.30 μB per formula unit, against the ground state's 5.29. Linear response gave its harmonic phonons and their coupling to each spin's electrons, on a mesh that stands for a supercell 11 Å wide.", "With the spins held as they came out, the Boltzmann equation gives a perfect crystal 77.9 μΩ cm from phonons at 300 K, as the inverse of its mean conductivity. It is 117 in the plane of a and b, and 46.6 along c. The mean free path, weighted by the current, is 2.46 nm. That is so short that a real crystal's resistivity would begin to saturate.", "Carriers, in PBEsol: those of the majority spin have a plasma energy of 3.02 eV and 0.21 states per eV per atom, with λ = 0.67 and λ_tr = 0.77. Those of the minority have a plasma energy of 2.42 eV and 0.92 states per eV per atom, with λ = 2.23 and λ_tr = 2.57. λ_tr counts each collision by how much it turns the current.", "By Ziman's formula, each spin's conductivity goes as its plasma energy squared over λ_tr. If only phonons scatter, and no collision flips a spin, the current's spin polarisation is then +68%.", "By Drude's formula, the resistivity is scaled from the plasma energies on the Fermi surface's mesh to the converged ones. On half as many points along each axis of that mesh, it differs by under 1%. For any spin that carries much of the current, the full mesh's density of states is within 3% of the converged one. The phonons' own mesh wasn't refined. At q = (0.5, 0, 0.5) in the reciprocal axes of the cell that is given, where a distortion would double the primitive cell, the phonons are merely interpolated, so an instability there could be missed."], "on_the_method": {"known_error": "It leaves out magnons and disorder of the spins, and in our tests it gave 0.24 to 0.79 times the measured resistivities of seven magnets that are ordered at 300 K, and Fe's current a polarisation of 21%, against 77% measured in a film (arXiv:2412.20531). Those runs had passed the checks that this one failed."}}, "run_times": {"this_property": ["PBEsol single point, 2 runs (5 atoms, spin-polarised): 7 s (128 k-points) and 13 s (1,125 k-points) on 4 vCPUs (AMD EPYC).", "PBEsol relaxation, 2 runs (5 atoms, 512 k-points, spin-polarised): 13 s (2 steps) and 28 s (10 steps) on 4 vCPUs (AMD EPYC).", "PBEsol DFPT electron–phonon coupling with its ground state and Boltzmann resistivity (5 atoms, 432 k-points, 16-point q-mesh, 8,192-point fine k- and q-mesh, spin-polarised): 17 min on 60 vCPUs (Intel Xeon).", "Together these used 17 vCPU-hours."]}}